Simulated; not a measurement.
{"material": "amorphous Si₅₄Al₂₈Ge₁₈ oxide", "nominal_atomic_percent": {"Al": 9.79, "Ge": 6.29, "O": 65.03, "Si": 18.88}, "how_its_cells_were_made": "The learned potential PET-MAD-S 1.6 cooled 6 melts of about 101 atoms (starting temperature 3900 to 4500 K) at 86 to 99 K/ps, with its pressure corrected to DFT's, to 45% of their starting temperature, and then to 300 K in a few ps. VASP, in r²SCAN+rVV10 without spin, then relaxed each glass's atoms and volume at 0 K. Springs kept the hot anions from pairing. So fast a quench leaves more disorder than a real glass has, and the composition may really crystallise or unmix.", "cell": "Number 3 of 6. One cell's values scatter about the glass's.", "atoms_in_the_cell": {"Al": 10, "Ge": 7, "O": 67, "Si": 19}, "structure": {"method": "A learned potential's quench, last relaxed in r²SCAN+rVV10 by our DFT code.", "cubic_cell_side_angstrom": 11.501, "positions_angstrom": {"Al": [[2.03, 7.45, 3.88], [7.32, 3.01, 6.31], [11.41, 0.63, 9.89], [3.42, 5.67, 5.78], [6.02, 9.75, 7.43], [7.65, 7.61, 2.59], [3.54, 7.78, 8.0], [2.39, 7.74, 10.85], [5.91, 6.73, 6.09], [4.99, 0.4, 6.12]], "Ge": [[2.76, 4.98, 9.2], [11.5, 6.93, 1.26], [10.95, 9.43, 10.84], [6.23, 9.49, 4.63], [3.44, 3.46, 1.91], [0.21, 3.34, 9.38], [0.08, 1.88, 5.09]], "O": [[10.34, 2.43, 4.03], [10.44, 1.86, 8.99], [9.79, 9.11, 9.59], [2.29, 8.97, 7.83], [2.24, 9.12, 4.28], [7.56, 8.96, 3.73], [1.07, 0.79, 4.18], [2.85, 6.75, 9.35], [10.93, 11.1, 11.19], [9.61, 6.21, 7.67], [4.49, 4.7, 2.46], [4.82, 9.58, 3.64], [3.92, 8.47, 11.04], [4.9, 8.75, 8.58], [1.29, 2.57, 8.22], [10.76, 1.17, 6.44], [3.0, 10.92, 9.51], [10.49, 5.56, 0.96], [8.89, 6.67, 10.17], [7.36, 9.75, 8.49], [3.62, 2.3, 7.04], [6.09, 6.83, 2.54], [0.6, 11.06, 8.7], [10.47, 4.54, 9.36], [4.36, 6.53, 7.07], [3.32, 6.99, 2.8], [4.21, 2.67, 0.56], [3.12, 2.25, 3.14], [1.36, 4.54, 10.06], [4.92, 6.19, 4.71], [6.83, 5.61, 11.31], [1.83, 3.78, 1.22], [6.5, 8.02, 10.41], [8.85, 3.99, 2.52], [10.8, 8.45, 0.76], [3.65, 11.22, 5.32], [9.21, 8.77, 7.06], [3.76, 4.02, 5.29], [4.49, 1.54, 9.74], [10.27, 7.29, 5.39], [5.76, 8.52, 6.1], [5.97, 4.09, 6.82], [0.27, 7.04, 3.09], [8.33, 2.04, 7.3], [1.2, 9.02, 10.21], [7.89, 4.59, 9.08], [5.77, 1.96, 5.71], [7.64, 6.71, 6.12], [10.53, 4.95, 4.28], [1.53, 6.84, 0.51], [5.04, 11.31, 7.83], [8.22, 3.72, 5.05], [8.74, 3.81, 11.44], [10.83, 2.99, 1.2], [6.4, 10.81, 5.82], [2.54, 4.68, 7.45], [6.37, 3.07, 10.62], [9.42, 11.24, 8.11], [0.66, 2.11, 10.72], [2.02, 6.46, 5.27], [4.18, 4.19, 9.79], [1.27, 1.22, 1.56], [1.23, 3.07, 5.68], [8.05, 7.83, 0.92], [5.41, 10.56, 10.35], [2.94, 11.13, 2.78], [9.12, 6.81, 3.08]], "Si": [[9.23, 5.53, 9.06], [5.22, 8.93, 10.22], [8.94, 9.72, 8.33], [7.42, 4.27, 10.62], [1.78, 10.02, 8.92], [0.82, 2.57, 0.83], [9.43, 3.78, 4.02], [4.71, 6.24, 3.05], [4.76, 3.19, 6.2], [3.36, 10.22, 4.06], [7.59, 7.06, 11.13], [4.49, 11.49, 9.39], [10.37, 6.54, 3.99], [9.67, 1.25, 7.62], [9.11, 7.25, 6.53], [9.71, 4.15, 1.17], [2.17, 3.11, 6.98], [2.1, 0.98, 2.94], [4.78, 2.88, 10.58]]}}, "density": {"method": "The volume that VASP's r²SCAN+rVV10 gave after the learned potential's quench.", "known_error": "It was 4% from the measured density (root mean square) in 45 oxide glasses and dense films.", "g_per_cm3": 2.6}, "thermal_conductivity": {"method": "Calculated by the harmonic theory of Allen and Feldman, in r²SCAN+rVV10 without spin, by our plane-wave PAW DFT code. That relaxed the cell's atoms again at its volume, to 0.003 eV/Å, and found its force constants by perturbation theory, at 500 eV and Γ. They were interpolated to 4×4×4 wavevectors, with the long-ranged forces of the Born charges. A mode's diffusivity sums its couplings to the others by the heat flux, and we gave that sum's delta function a Gaussian's standard deviation of 1.4 meV, which is four spacings of the lower half of the modes. The modes have Bose–Einstein statistics, and the structure is frozen at every temperature. Anharmonicity, the long free paths of sound waves, any electrons' heat and a film's interfaces are left out.", "known_error": "It usually reads low, and it failed its check on films. For about 55 bulk oxide glasses at room temperature, it gave a median 0.8 of the measured value, and 0.65 to 1.1 for eight in ten. About a quarter of those were measured as diffusivities, which we multiplied by our own heat capacities. For 19 oxide and nitride films the median was 0.8 too, but that range was 0.5 to 1.6, and it predicted the changes between one laboratory's films no better than assuming none. In–Zn and In–Ga–Zn oxides read 0.45 to 0.75, and no oxide of Hf or Zr could be checked. Other temperatures are nearly unchecked, and the cold values can be much lower still, as Si₃N₄'s was at 100 K.", "at_300_k_w_per_m_k": 0.782, "along_x_y_and_z_at_300_k_w_per_m_k": [0.832, 0.821, 0.691], "by_temperature_w_per_m_k": {"100 K": 0.419, "150 K": 0.563, "200 K": 0.66, "250 K": 0.729, "300 K": 0.782, "400 K": 0.853, "500 K": 0.898, "600 K": 0.927}}, "dielectric_response": {"method": "Perturbation theory in r²SCAN+rVV10 by our DFT code, on a shifted 2×2×2 mesh, with the ions' part from the harmonic modes at Γ. One soft mode can dominate that part in a cell.", "known_error": "These weren't themselves checked against measurements. In 356 oxide cells both constants were a median 2% above those of a method in VASP, whose static constant erred by about 25% against measured oxides. That one was 1.6 to 1.8 times too high for five of nine films with much La or Zr, and only 0.4 to 0.6 of the four highest measured constants, those of Nb₂O₅, SrTa₂O₆, LaLuO₃ and a bismuth borate.", "electronic_dielectric_constant": 2.3, "static_dielectric_constant": 4.78, "mean_born_charges_e": {"Al": 2.67, "Ge": 3.21, "O": -1.64, "Si": 3.19}}, "run_times": ["r²SCAN+rVV10 relaxation, perturbation theory with a field and Allen–Feldman sums in our DFT code (103 atoms): 587 s on 16 vCPUs (AMD EPYC)."]}